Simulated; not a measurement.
{"formula": "Pd3Au", "space_group": "Imm2", "property": "Bader charges", "method": {"name": "r²SCAN, with Bader's analysis of the density", "program": "our DFT code", "known_error": "In our tests on over 100 crystals, our DFT code's and VASP's mean charges of an element differed by 0.01 e in the median, and by about 0.3 e at most, in perchlorates, where our DFT code's match a calculation with all the electrons."}, "notes": ["A Bader charge is not an oxidation state: in a salt it's usually smaller, and in an alloy it also counts how the atoms share the space.", "Our own script averages the atoms' charges, and gives any maximum of the density on a bond between two like atoms of a non-metal or metalloid to those atoms.", "Electrons between the atoms, as in an electride, count as an atom's unless the density has a maximum there.", "The values leave out spin–orbit coupling."], "caution": "The crystal's structure or ground state is in some doubt; see the notes after the results.", "values": {"mean_charges_e": {"Pd": 0.04, "Au": -0.11}, "mean_basin_volumes_Å3": {"Pd": 15.2, "Au": 17.0}}, "structure": {"cell": {"a": 2.788, "b": 9.291, "c": 4.831}, "sites": [["Pd", "2a", 0, 0, 0], ["Pd", "4d", 0, 0.2515, 0.3297], ["Au", "2b", 0, 0.5, 0.9988]], "relaxed_in": "r²SCAN", "starting_structure": "a calculated one from the Alexandria database"}, "ground_state": {"method": "r²SCAN", "program": "our DFT code", "energy_above_hull_meV_per_atom": 42, "magnetic_order": "ferromagnetic"}, "notes_on_the_results": {"notes": ["The remaining notes are on the crystal's structure and ground state.", "Another structure of this formula, one built by analogy with a form of Pd₃Cu, in space group I4/mmm, lies 42 meV per atom below the crystal.", "DFT often gives a metal weak moments that the real one lacks, so this one's may not be real."]}, "run_times": {"this_property": ["Our DFT code, r²SCAN single point with Bader charges (4 atoms, 3,456 k-points, spin-polarised): 34 s on 16 vCPUs (AMD EPYC)."]}}